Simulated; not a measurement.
{"formula": "CaAu2Al3", "space_group": "C2/m", "property": "plasma frequency and Fermi velocity", "method": {"name": "r²SCAN", "program": "The DFT code and BoltzTraP2 26.3.1", "known_error": "In our tests on 28 metals, its plasma frequencies missed the measured ones by 13% in the median and were mostly too high, most of all in the magnets Fe and FeSn, at 1.7 and 2.6 times the measured."}, "notes": ["BoltzTraP2 interpolated the bands from 1796 irreducible k-points. The sums over the Fermi surface are at 300 K, without spin–orbit coupling. The plasma frequency is Drude's, unscreened. All electrons are taken to have one mean free path λ, which isn't calculated. Correlations that make electrons heavier are left out."], "structure": {"cell": {"a": 15.094, "b": 4.228, "c": 8.383, "beta": 114.41}, "sites": [["Ca", "4i", 0.1411, 0, 0.0866], ["Au", "4i", 0.1746, 0, 0.6361], ["Au", "4i", 0.488, 0, 0.8277], ["Al", "4i", 0.0135, 0, 0.346], ["Al", "4i", 0.3245, 0, 0.5559], ["Al", "4i", 0.3685, 0, 0.2448]], "relaxed_in": "r²SCAN", "starting_structure": "a calculated one from the Alexandria database"}, "values": {"plasma_frequency_eV": 4.88, "rms_fermi_velocity_1e5_m_per_s": 6.97, "resistivity_times_mean_free_path_1e-16_ohm_m2": 15.0, "lowest_plasma_frequency_eV": 3.9, "highest_plasma_frequency_eV": 5.8, "resistivity_times_mean_free_path_along_best_axis_1e-16_ohm_m2": 11.3, "resistivity_times_mean_free_path_along_worst_axis_1e-16_ohm_m2": 21.2}, "ground_state": {"method": "r²SCAN", "program": "dft", "energy_above_hull_meV_per_atom": 86, "magnetic_order": "none"}, "notes_on_the_results": {"notes": ["The plasma frequency is 5.80 eV along b, 4.74 along [10−1] and 3.90 at 23° from the normal to the ab plane, with a root mean square of 4.88. On their own k-mesh, these sums have 0.38 states per eV and atom at the Fermi level.", "The resistivity times λ is 11.3 × 10⁻¹⁶ Ω m² along b, 15.6 along [10−1] and 21.2 at 23° from the normal to the ab plane, with a harmonic mean of 15.0.", "The remaining notes are on the crystal's structure and ground state.", "Another structure of this formula, one from Alexandria in space group C2/m too but with its atoms arranged differently, lies 63 meV per atom below the crystal."]}, "run_times": {"this_property": ["r²SCAN single point with band energies, 8 runs (12 atoms, 200 k-points): from 9 s (bands at 320 k-points) to 35 s (bands at 898 k-points) on 16 vCPUs, summing to 2.4 min.", "BoltzTraP2, band interpolation and Boltzmann transport, 4 runs (12 atoms, 7 bands): from 6 s (95 irreducible k-points) to 20 s (1,796 irreducible k-points) on 4 vCPUs (AMD EPYC), summing to 39 s.", "Together these used 42 vCPU-minutes."]}}